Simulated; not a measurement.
{"formula": "BP", "crystal": "BP", "space_group": "F-43m", "property": "how much a point defect lowers the lattice thermal conductivity", "of": {"defect": "Cl on P's site", "site": "4c (0.25, 0.25, 0.25)", "charge": 1, "unpaired_electrons": 1, "masses_amu": {"Cl": 35.4, "P": 31.0}, "1e20_per_cm3_as_percent_of_the_atoms": 0.12}, "method": {"programs": "VASP 6.6.1, with our own scripts for the relaxations and force constants", "steps": ["The defect's spin and starting structure were taken from a separate search of ours in VASP, among several structures.", "The aim was to relax it in r²SCAN in supercells of 64 and 216 sites, and in HSE06 and PBEsol in 64, in a uniform background charge, and to take its force constants from moving the nearby atoms by ±0.02 Å, for its scattering of phonons. The runs have a cutoff of 420 eV and one k-point, away from Γ, but for r²SCAN's relaxation in the small supercell, which has 4 symmetric ones."], "sites_in_the_supercells": {"small": 64, "large": 216}}, "no_result": "Its force constants in r²SCAN, in the small supercell, leave one distortion unstable, but relaxing along that gained under 1 meV. So either its well is too flat for these force constants to resolve, or the single k-point has softened it, and no harmonic scattering rates can be given.", "structure": {"host": {"cell_in_Å": {"r²SCAN": {"a": 4.532}, "HSE06": {"a": 4.516}, "PBEsol": {"a": 4.521}}, "sites_in_r²SCAN": [["B", "4a", 0.0, 0.0, 0.0], ["P", "4c", 0.25, 0.25, 0.25]], "starting_structure": "a measured one from the Crystallography Open Database"}}, "notes": ["VASP prints its BRMIX warning once in a charged cell's first, rough run, since that starts from neutral atoms' density. That one is harmless."], "run_times": ["r²SCAN relaxation in VASP, 2 runs (64 atoms): 664 to 756 s each on 32 vCPUs (AMD EPYC).", "r²SCAN relaxation in VASP, 2 runs (64 atoms): 56 to 57 s each on 16 vCPUs (AMD EPYC).", "r²SCAN force constants in VASP (64 atoms): 1,467 s on 16 vCPUs (Intel Xeon).", "the change in the force constants, and the supercell's stability: 3 s on 4 vCPUs (AMD EPYC)."]}